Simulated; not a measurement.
{"formula": "V5Ru6Ge", "space_group": "P2/m", "property": "orbital make-up of the electronic states", "method": {"name": "r²SCAN, with Löwdin's projections of the states", "program": "our DFT code", "known_error": "In our tests on 61 crystals, our DFT code and VASP agreed within 0.05 eV on a centre and 1 point on a share nine times in ten, but another choice of orbitals often changes a share by 10 to 60% of itself, and typically moves a centre by 0.1 eV, or by 0.3 for an early metal's d and 0.7 for a metal's p."}, "notes": ["Our DFT code projects the states on free atoms' orbitals, made orthogonal by Löwdin's method, and our own script averages over energy, so counts and shares are approximate.", "A shell's centre is the mean energy of the middle 80% of its filled states, over all its element's atoms, and its marks are the means around their 10% and 90% points. Its count includes its share of the bonds, so a formally empty shell has one too.", "Energies are from the Fermi level, and states are counted down to −12 eV, or −17 for V 3d, Ge 4s and Ge 4p. A shell may have gaps between its marks, so its centre is a mean and needn't be a level. Weight in a distant band can pull a mark far out, and the centre too.", "Densities of states are of both spins, and are converged to about 5%, except beside narrow peaks and in dips. Those at the Fermi level are averaged over about 0.1 eV, so beside a steep edge they take in its tail.", "The rest of the states lies in shells that aren't named, such as most elements' outer s, or in no orbital, as between the atoms. Most metals' empty p shells aren't projected on, so their neighbours' counts and shares take in part of that weight.", "The remaining notes are on the crystal's structure and ground state.", "r²SCAN can give a metal moments that are too large, or that the real one lacks, and can choose the wrong order."], "values": {"filled_shells": {"V 3d": {"electrons_per_atom": 3.8, "centre_eV": -2.63, "lower_mark_eV": -4.9, "upper_mark_eV": -0.5}, "Ru 4d": {"electrons_per_atom": 7.4, "centre_eV": -3.28, "lower_mark_eV": -5.2, "upper_mark_eV": -1.3}, "Ge 4s": {"electrons_per_atom": 1.3, "centre_eV": -10.29, "lower_mark_eV": -11.1, "upper_mark_eV": -3.9}, "Ge 4p": {"electrons_per_atom": 2.9, "centre_eV": -4.82, "lower_mark_eV": -6.6, "upper_mark_eV": -1.5}}, "states_at_the_fermi_level_per_eV_per_atom": 0.5, "mean_states_per_eV_per_atom_in_ranges_from_the_fermi_level": {"−1.5 to 0 eV": 0.65, "−0.3 to 0 eV": 0.46, "0 to 0.3 eV": 0.74, "0 to 1.5 eV": 1.51}, "shares_at_the_fermi_level_percent": {"V 3d": 60, "Ru 4d": 33, "Ge 4p": 2, "the rest": 6}, "states_at_the_fermi_level_per_eV_per_atom_of_its_element": {"V 3d": 0.72, "Ru 4d": 0.33, "Ge 4s": 0.024, "Ge 4p": 0.097}}, "structure": {"cell": {"a": 4.261, "b": 5.876, "c": 6.68, "beta": 105.69}, "sites": [["V", "1a", 0, 0, 0], ["V", "2m", 0.3554, 0, 0.6525], ["V", "2n", 0.357, 0.5, 0.6537], ["Ru", "2j", 0.5, 0.2474, 0], ["Ru", "4o", 0.1339, 0.2489, 0.3214], ["Ge", "1b", 0, 0.5, 0]], "relaxed_in": "r²SCAN", "starting_structure": "a calculated one from the Alexandria database"}, "ground_state": {"method": "r²SCAN", "program": "our DFT code", "energy_above_hull_meV_per_atom": 2, "magnetic_order": "antiferromagnetic"}, "notes_on_the_results": {"notes": ["Within 1.5 eV of the Fermi level the density of states, per eV and atom and averaged over about 0.1 eV, is highest (2.32) at +0.95 eV. Within 1.5 eV of the Fermi level it is lowest (0.44) at −0.10 eV."]}, "run_times": {"this_property": ["Our DFT code, r²SCAN single point with density of states (24 atoms, 180 k-points, 880-point k-mesh for the density of states, spin-polarised): 8.5 min on 16 vCPUs (Intel Xeon)."]}}